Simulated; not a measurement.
{"formula": "Mg4Ag5Zn", "space_group": "P4/mmm", "property": "relaxed structure and formation energy", "method": {"name": "r²SCAN", "program": "dft", "known_error": "On alloys and other crystals with few anions or none in our tests, it missed measured formation enthalpies by 0.05 eV per atom and volumes by 1.5% on average. Its competing phases and elements may have used any of our builds. Put on one zero, their energies agreed within 0.13 meV per atom in nine of ten, but about one magnetic run in fifty ended in another state."}, "notes": ["A learned potential took the relaxation's first steps, and DFT finished it. No distortion of lower symmetry was looked for, except any that an order of spins or orbitals brings, so the crystal may be unstable against one.", "The hull is built from a list of measured and predicted phases of these elements, in the same method. Most of those were relaxed by a learned potential and then loosely by DFT, which in a few left the potential's cell as it was.", "In our tests the cohesive energies of 22 transition metals missed by 0.4 eV per atom on average, and a compound carries its elements' errors in proportion.", "The states at the Fermi level are averaged over about 0.1 eV.", "A label such as Mg1 counts that element's sites, in the structure's order.", "The formation energy is relative to hcp Mg, fcc Ag and hcp Zn.", "Our list of phases has no other structure of this formula, so none was compared."], "values": {"formation_energy_eV_per_atom": -0.177, "energy_above_hull_meV_per_atom": 5, "cohesive_energy_eV_per_atom": 2.44, "band_gap_eV": 0.0, "states_at_fermi_level_per_eV_per_atom": 0.26, "unenhanced_sommerfeld_coefficient_mJ_per_K2_per_mol_of_atoms": 0.62, "density_g_per_cm3": 6.67, "volume_Å3_per_atom": 17.48, "magnetic_order": "none", "dimensions_of_bonding": 3, "is_polar": false, "nearest_neighbours_Å": {"Ag–Zn": 2.74, "Mg–Ag": 2.85}, "neighbours": {"Mg1": "8 Ag (4 at 2.85 and 4 at 2.86 Å) and 6 Mg (4 at 3.28, 1 at 3.32 and 1 at 3.35 Å)", "Mg2": "8 Ag (4 at 2.85 and 4 at 2.86 Å), 1 Zn at 3.14 Å and 5 Mg (4 at 3.28 and 1 at 3.32 Å)", "Ag1": "8 Mg at 2.86 Å and 6 Ag (4 at 3.28 and 2 at 3.34 Å)", "Ag2": "8 Mg at 2.85 Å and 6 Ag (4 at 3.28, 1 at 3.33 and 1 at 3.34 Å)", "Ag3": "4 Zn at 2.74 Å, 4 Mg at 2.86 Å and 6 Ag (1 at 2.94, 4 at 3.28 and 1 at 3.33 Å)", "Zn": "8 Ag at 2.74 Å and 2 Mg at 3.14 Å"}, "shortest_distances_of_other_pairs_Å": {"Zn–Zn": 3.28}, "lowest_mixture_of_other_formulas": [{"formula": "MgAg", "space_group": "Pm-3m", "share_of_atoms": 0.5, "formation_energy_eV_per_atom": -0.211, "structure_is_from": "the Materials Project"}, {"formula": "MgAgZn", "space_group": "Imma", "share_of_atoms": 0.3, "formation_energy_eV_per_atom": -0.17, "structure_is_by_analogy": true}, {"formula": "MgAg3", "space_group": "Cmcm", "share_of_atoms": 0.2, "formation_energy_eV_per_atom": -0.13, "structure_is_by_analogy": true}], "energy_above_that_mixture_meV_per_atom": 5}, "structure": {"cell": {"a": 3.276, "c": 16.281}, "sites": [["Mg", "2g", 0, 0, 0.1028], ["Mg", "2g", 0, 0, 0.3069], ["Ag", "1c", 0.5, 0.5, 0], ["Ag", "2h", 0.5, 0.5, 0.205], ["Ag", "2h", 0.5, 0.5, 0.4097], ["Zn", "1b", 0, 0, 0.5]], "relaxed_in": "r²SCAN", "before_relaxation": {"source": "a calculated one from the Alexandria database", "space_group": "P4/mmm", "cell": {"a": 3.337, "c": 16.139}, "sites": [["Mg", "2g", 0, 0, 0.102], ["Mg", "2g", 0, 0, 0.3057], ["Ag", "1c", 0.5, 0.5, 0], ["Ag", "2h", 0.5, 0.5, 0.2039], ["Ag", "2h", 0.5, 0.5, 0.4078], ["Zn", "1b", 0, 0, 0.5]]}}, "notes_on_the_results": {"notes": ["The relaxed crystal is itself among the listed phases, one built by analogy with a form of Mg₄Ag₅Cd.", "No lower state came from starting with parallel spins."]}, "run_times": {"relaxation_and_ground_state": ["The learned potential PET-MAD, first guess at the structure, which DFT may not use (10 atoms): 11 s on 4 vCPUs (AMD EPYC).", "r²SCAN single point, 5 runs (10 atoms): from 9 s (256 k-points, light settings) to 16 s (484 k-points) on 4 vCPUs (AMD EPYC), summing to 64 s.", "r²SCAN relaxation (10 atoms, 256 k-points, 5 steps): 7 s on 16 vCPUs (AMD EPYC).", "r²SCAN single point with band energies (10 atoms, 288 k-points, bands at 141 k-points): 11 s on 16 vCPUs (AMD EPYC).", "Together these used 9.8 vCPU-minutes."]}}